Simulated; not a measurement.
{"formula": "K3Zn2HF6", "space_group": "I4/mmm", "property": "electric field gradients and quadrupole couplings", "method": {"name": "r²SCAN", "program": "dft", "known_error": "In our tests on 74 crystals, 83 quadrupole couplings of various elements lay typically 10% from the measured ones, and within 25% four times in five, though small ones can be far off."}, "notes": ["The gradients are for atoms at rest. Vzz is the tensor's principal value of largest size. A coupling is the size of eQVzz/h, for the isotope's tabulated quadrupole moment Q (Stone, IAEA, INDC(NDS)-0833, 2021). A site's number counts its element's sites in the structure's order.", "Our tests had no ²H.", "The remaining notes are on the crystal's structure and ground state.", "The gap of a halide in r²SCAN is typically 25 to 35% too narrow, by our tests."], "structure": {"cell": {"a": 4.141, "c": 19.905}, "sites": [["K", "2a", 0, 0, 0], ["K", "4e", 0, 0, 0.1822], ["Zn", "4e", 0, 0, 0.4128], ["H", "2b", 0, 0, 0.5], ["F", "4e", 0, 0, 0.3127], ["F", "8g", 0, 0.5, 0.0904]], "relaxed_in": "r²SCAN", "starting_structure": "a calculated one, made by putting other elements into a structure from the Materials Project or the Crystallography Open Database and relaxing it with the learned potential PET-OMat"}, "values": {"sites": {"K1": {"Vzz_1e21_V_per_m2": -0.27, "asymmetry": 0.0, "isotope": "39K", "quadrupole_coupling_size_MHz": 0.391, "highest_NQR_line_MHz": 0.195}, "K2": {"Vzz_1e21_V_per_m2": -0.97, "asymmetry": 0.0, "isotope": "39K", "quadrupole_coupling_size_MHz": 1.42, "highest_NQR_line_MHz": 0.709}, "Zn": {"Vzz_1e21_V_per_m2": -4.9, "asymmetry": 0.0, "Vzz_axis": "along c (along its bonds to F and H)", "isotope": "67Zn", "quadrupole_coupling_size_MHz": 14.4, "highest_NQR_line_MHz": 4.33}, "H": {"Vzz_1e21_V_per_m2": 0.99, "asymmetry": 0.0, "isotope": "2H", "quadrupole_coupling_size_MHz": 0.068, "highest_NQR_line_MHz": 0.051}, "F1": {"Vzz_1e21_V_per_m2": 5.35, "asymmetry": 0.0}, "F2": {"Vzz_1e21_V_per_m2": 8.19, "asymmetry": 0.13}}}, "ground_state": {"method": "r²SCAN", "program": "dft", "energy_above_hull_meV_per_atom": 28, "magnetic_order": "none"}, "run_times": {"this_property": ["r²SCAN single point with electric field gradients (12 atoms, 243 k-points): 11 s on 4 vCPUs (Intel Xeon)."]}}